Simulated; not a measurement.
{"formula": "AgMgInF6", "space_group": "P4_2nm", "property": "point defect", "of": {"defect": "Sn on In's site"}, "method": {"name": "HSE06 supercell at one k-point, with the atoms held where r²SCAN left them after a search in PBEsol, and corrected for its size", "program": "VASP 6.6.1, with our DFT code for the band gap and the permittivities, and pydefect 0.10.1 for the correction"}, "notes": ["Charges from +1 to −1 were calculated, in a supercell of 72 atoms whose images lie 10.1 Å apart. There, at one mean-value k-point, away from Γ, VASP relaxed eleven defect structures with PBEsol, and then, with r²SCAN, the best at each charge that the defect held. A relaxation stops, often at its first step in the second functional, once it is predicted to gain under 4 meV more in the first or 8 meV in the second, and that gain is counted. One that runs out of steps may have up to 50 meV left. The size correction (after Kumagai and Oba) uses a static permittivity of 5.4 to 6.4 by axis.", "Only the nearest neighbours are listed, so longer bonds may be left out.", "The remaining notes are on the crystal's structure and ground state.", "r²SCAN puts Cu's and Ag's filled d levels too high, so such a compound's gap is typically 1 to 2 eV too narrow, and can close."], "caution": "Some of these results are doubtful; see the notes after them.", "values": {"host_band_gap_eV": 3.61, "stable_charges": null, "transition_levels": [{"charges": "+1/-1", "above_valence_band_eV": null, "below_conduction_band_eV": null}]}, "structure": {"cell": {"a": 5.036, "c": 9.84}, "sites": [["Ag", "2a", 0, 0, 0], ["Mg", "2a", 0, 0, 0.3309], ["In", "2a", 0, 0, 0.6697], ["F", "4c", 0.1721, 0.1721, 0.4954], ["F", "4c", 0.2102, 0.2102, 0.1954], ["F", "4c", 0.2222, 0.2222, 0.8083]], "relaxed_in": "r²SCAN", "starting_structure": "a calculated one from the Alexandria database"}, "ground_state": {"method": "r²SCAN", "program": "our DFT code", "energy_above_hull_meV_per_atom": 39, "magnetic_order": "none"}, "notes_on_the_results": {"notes": ["VASP then ran HSE06 on three of the defect's structures and on the perfect cell, with the atoms held. Those are the states that were stable in r²SCAN or might become so, and the hybrid hasn't tested any other charge. The valence-band top is the perfect cell's highest level, moved by r²SCAN's step from its k-point to the true top, and the gap of 3.6 eV is HSE06's by our DFT code.", "The study in r²SCAN has these doubts. At a charge of +1, but for the move of the valence-band top to HSE06's, holes are bound hardly more deeply than in the perfect crystal, if at all, and may lie on the host. So that charge isn't counted. Whether a charge more positive than −1 is stable isn't known, since that turns on an energy that this method can't give. The hybrid ran only on its structures, so a level beside a charge of +1 isn't settled here either.", "As the Fermi level rises through the gap, the defect's charge seems to go from +1 to −1. (+1/−1) isn't settled, and came out 2.52 eV above the valence-band top and 1.09 eV below the conduction-band bottom. It takes more than one electron at once (negative U), and there the charge 0 lies 0.18 eV higher.", "Counting from the valence-band top, the study from r²SCAN's energies, in the same gap, has (+1/−1) at 2.47 eV. Not all of that study's levels are settled.", "At a charge of +1, it has 6 F at 2.00 Å, where In had 6 F at 2.08 to 2.11 Å. At a charge of −1, it has 6 F at 2.24 to 2.65 Å, where In had 6 F at 2.08 to 2.11 Å, and lies 0.3 Å off the site, and one F atom has moved 0.9 Å away from the defect's site.", "HSE06 often makes so wide a gap too narrow, by a few tenths of an eV or, in the widest, by over 2 eV, so levels may lie further from one edge or both than is given, and one just inside the true gap may be missed."], "on_the_method": {"known_error": "Twenty donors' levels were 0.13 eV from measured ones on average, but the eight deeper than 0.1 eV were 0.3 off and the worst 1.2."}}, "run_times": {"this_property": ["Our DFT code, r²SCAN single point (18 atoms, 75 k-points): 11 s on 4 vCPUs (AMD EPYC).", "Our DFT code, HSE06 single point with band energies (18 atoms, 75 k-points, bands at 1 k-point): 77 s on 16 vCPUs (AMD EPYC).", "Our DFT code, r²SCAN single point with band energies (18 atoms, 64 k-points, bands at 4 k-points): 13 s on 4 vCPUs (AMD EPYC).", "Our DFT code, r²SCAN DFPT Γ-point phonons, permittivity and Born charges with their ground state (18 atoms, 64 k-points, further k-points of its own for the field's response): 54 s on 16 vCPUs (AMD EPYC).", "pydefect, finite-size charge corrections, 12 runs: 2 to 3 s each on 4 vCPUs, summing to 29 s.", "Its runs, timed or not, include those on the perfect crystal, and the semilocal search for the defect's structures."]}}